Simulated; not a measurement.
{"series": "Ions by the loss of X from TaX (X doubly bound), in the gas", "what_changes": "the ligand X", "about": "These values are gathered from the members' own records, and the series may have further members that aren't given here. A pair of members is compared in the methods that have both. The methods disagree on it if two put it in opposite orders, each by more than any stated margin, and it's otherwise too close to tell if one is within that margin. Signs are counted likewise. A percentage is null where the mean size is within the margin. Agreement between methods doesn't show that they're right.", "quantities": [{"quantity": "the threshold at 0 K of dissociative attachment, with the electron on what is lost, in eV", "methods_and_checks": ["A threshold is the least energy that an electron has to bring for the parts at rest, with no barrier or resonance calculated, and a negative one means that the step gives out energy. Single points in PySCF, in a triple-zeta basis with diffuse functions (quadruple zeta for CCSD(T)), on ωB97X-D3(BJ) structures, with a shared spin–orbit shift and, unless the value is vertical, zero-point energy. A member may never have been made. Each ion has the lowest form that any start reached. Other isomers weren't searched for, and may lie lower. Thresholds of attachment aren't checked against measurements."], "members": [{"member": "e⁻ + TaO → Ta + O⁻ (X = O)", "note": "ωB97M-V is 0.38 eV from CCSD(T) for this value, so the main value is unsure. The spin–orbit shift, which is only rough for a transition metal's ions, is 0.18 eV for this value. Its own record has more doubts.", "ωB97M-V": 6.21, "PBE0-D3(BJ)": 6.39, "r²SCAN-D4": 6.66, "B2GP-PLYP-D3(BJ)": 6.68, "CCSD(T)": 6.59}, {"member": "e⁻ + TaS → Ta + S⁻ (X = S)", "note": "The methods disagree on the spin of TaS: the quartet is lower in PBE0-D3(BJ) and r²SCAN-D4, by up to 0.15 eV. The relaxed TaS is taken as the doublet in every method. ωB97M-V is 0.35 eV from CCSD(T) for this value, so the main value is unsure. Its own record has more doubts.", "ωB97M-V": 3.1, "PBE0-D3(BJ)": 3.37, "r²SCAN-D4": 3.43, "B2GP-PLYP-D3(BJ)": 3.56, "CCSD(T)": 3.45}, {"member": "e⁻ + Ta(NtBu) → Ta + NtBu⁻ (X = NtBu, tert-butylimido)", "note": "ωB97M-V is 0.36 eV from CCSD(T) for this value, so the main value is unsure. One determinant may give only part of the spin–orbit lowering of the free Ta, so thresholds that produce it may be too high.", "ωB97M-V": 5.23, "PBE0-D3(BJ)": 5.48, "r²SCAN-D4": 5.43, "B2GP-PLYP-D3(BJ)": 5.8, "CCSD(T)": 5.59}], "agreement": {"margin": 0.05, "all methods": {"on_each_member's_sign": {"agree": 3, "disagree": 0}, "on_each_pair's_order": {"agree": 3, "disagree": 0}}, "PBE0-D3(BJ) against ωB97M-V": {"on_each_member's_sign": {"agree": 3, "disagree": 0}, "on_each_pair's_order": {"agree": 3, "disagree": 0}, "mean_difference": 0.233, "mean_absolute_difference_as_percent_of_the_mean_size": 4.8, "mean_absolute_difference_in_changes_between_members_as_percent_of_their_mean_size": 2.9}, "r²SCAN-D4 against ωB97M-V": {"on_each_member's_sign": {"agree": 3, "disagree": 0}, "on_each_pair's_order": {"agree": 3, "disagree": 0}, "mean_difference": 0.327, "mean_absolute_difference_as_percent_of_the_mean_size": 6.7, "mean_absolute_difference_in_changes_between_members_as_percent_of_their_mean_size": 8.0}, "B2GP-PLYP-D3(BJ) against ωB97M-V": {"on_each_member's_sign": {"agree": 3, "disagree": 0}, "on_each_pair's_order": {"agree": 3, "disagree": 0}, "mean_difference": 0.5, "mean_absolute_difference_as_percent_of_the_mean_size": 10.3, "mean_absolute_difference_in_changes_between_members_as_percent_of_their_mean_size": 3.5}, "CCSD(T) against ωB97M-V": {"on_each_member's_sign": {"agree": 3, "disagree": 0}, "on_each_pair's_order": {"agree": 3, "disagree": 0}, "mean_difference": 0.363, "mean_absolute_difference_as_percent_of_the_mean_size": 7.5, "mean_absolute_difference_in_changes_between_members_as_percent_of_their_mean_size": 1.0}}}, {"quantity": "the threshold at 0 K of dissociative ionisation, in eV", "methods_and_checks": ["A threshold is the least energy that an electron has to bring for the parts at rest, with no barrier or resonance calculated, and a negative one means that the step gives out energy. Single points in PySCF, in a triple-zeta basis with diffuse functions (quadruple zeta for CCSD(T)), on ωB97X-D3(BJ) structures, with a shared spin–orbit shift and, unless the value is vertical, zero-point energy. A member may never have been made. Each ion has the lowest form that any start reached. Other isomers weren't searched for, and may lie lower. The check that follows covers only the members that are marked as within it. On 16 measured thresholds of dissociative ionisation (of halomethanes, three hydrides and three carbonyls), ωB97M-V is off by a mean of 0.25 eV (2.1%), which passes the limit of 3% that was set beforehand, as do its trends."], "members": [{"member": "e⁻ + TaO → Ta⁺ + O + 2 e⁻ (X = O)", "note": "CCSD(T) is unsure, since its triples move it by 0.81 eV for this value. One determinant may give only part of the spin–orbit lowering of the free Ta⁺, so thresholds that produce it may be too high.", "ωB97M-V": 15.39, "PBE0-D3(BJ)": 15.16, "r²SCAN-D4": 15.4, "B2GP-PLYP-D3(BJ)": 15.67, "CCSD(T)": 15.62}, {"member": "e⁻ + TaS → Ta⁺ + S + 2 e⁻ (X = S)", "note": "The methods disagree on the spin of TaS: the quartet is lower in PBE0-D3(BJ) and r²SCAN-D4, by up to 0.15 eV. The relaxed TaS is taken as the doublet in every method. CCSD(T) is unsure, since its triples move it by 0.76 eV for this value. Its own record has more doubts.", "ωB97M-V": 12.94, "PBE0-D3(BJ)": 12.83, "r²SCAN-D4": 12.81, "B2GP-PLYP-D3(BJ)": 13.18, "CCSD(T)": 13.11}, {"member": "e⁻ + Ta(NtBu) → Ta⁺ + NtBu + 2 e⁻ (X = NtBu, tert-butylimido)", "note": "CCSD(T) is unsure, since its triples move it by 0.77 eV for this value. One determinant may give only part of the spin–orbit lowering of the free Ta⁺, so thresholds that produce it may be too high.", "ωB97M-V": 13.22, "PBE0-D3(BJ)": 13.08, "r²SCAN-D4": 12.97, "B2GP-PLYP-D3(BJ)": 13.65, "CCSD(T)": 13.55}], "agreement": {"margin": 0.05, "all methods": {"on_each_member's_sign": {"agree": 3, "disagree": 0}, "on_each_pair's_order": {"agree": 3, "disagree": 0}}, "PBE0-D3(BJ) against ωB97M-V": {"on_each_member's_sign": {"agree": 3, "disagree": 0}, "on_each_pair's_order": {"agree": 3, "disagree": 0}, "mean_difference": -0.16, "mean_absolute_difference_as_percent_of_the_mean_size": 1.2, "mean_absolute_difference_in_changes_between_members_as_percent_of_their_mean_size": 4.9}, "r²SCAN-D4 against ωB97M-V": {"on_each_member's_sign": {"agree": 3, "disagree": 0}, "on_each_pair's_order": {"agree": 3, "disagree": 0}, "mean_difference": -0.123, "mean_absolute_difference_as_percent_of_the_mean_size": 0.9, "mean_absolute_difference_in_changes_between_members_as_percent_of_their_mean_size": 10.6}, "B2GP-PLYP-D3(BJ) against ωB97M-V": {"on_each_member's_sign": {"agree": 3, "disagree": 0}, "on_each_pair's_order": {"agree": 3, "disagree": 0}, "mean_difference": 0.317, "mean_absolute_difference_as_percent_of_the_mean_size": 2.3, "mean_absolute_difference_in_changes_between_members_as_percent_of_their_mean_size": 7.8}, "CCSD(T) against ωB97M-V": {"on_each_member's_sign": {"agree": 3, "disagree": 0}, "on_each_pair's_order": {"agree": 3, "disagree": 0}, "mean_difference": 0.243, "mean_absolute_difference_as_percent_of_the_mean_size": 1.8, "mean_absolute_difference_in_changes_between_members_as_percent_of_their_mean_size": 6.5}}}, {"quantity": "the threshold at 0 K of dissociative attachment, with the electron on what remains, in eV", "methods_and_checks": ["A threshold is the least energy that an electron has to bring for the parts at rest, with no barrier or resonance calculated, and a negative one means that the step gives out energy. Single points in PySCF, in a triple-zeta basis with diffuse functions (quadruple zeta for CCSD(T)), on ωB97X-D3(BJ) structures, with a shared spin–orbit shift and, unless the value is vertical, zero-point energy. A member may never have been made. Each ion has the lowest form that any start reached. Other isomers weren't searched for, and may lie lower. Thresholds of attachment aren't checked against measurements."], "members": [{"member": "e⁻ + TaO → Ta⁻ + O (X = O)", "note": "The spin–orbit shift, which is only rough for a transition metal's ions, is 0.13 eV for this value. One determinant may give only part of the spin–orbit lowering of the free Ta⁻, so thresholds that produce it may be too high.", "ωB97M-V": 7.9, "PBE0-D3(BJ)": 7.62, "r²SCAN-D4": 7.93, "B2GP-PLYP-D3(BJ)": 8.26, "CCSD(T)": 8.01}, {"member": "e⁻ + TaS → Ta⁻ + S (X = S)", "note": "The methods disagree on the spin of TaS: the quartet is lower in PBE0-D3(BJ) and r²SCAN-D4, by up to 0.15 eV. The relaxed TaS is taken as the doublet in every method. The spin–orbit shift, which is only rough for a transition metal's ions, is 0.12 eV for this value. Its own record has more doubts.", "ωB97M-V": 5.45, "PBE0-D3(BJ)": 5.29, "r²SCAN-D4": 5.34, "B2GP-PLYP-D3(BJ)": 5.77, "CCSD(T)": 5.5}, {"member": "e⁻ + Ta(NtBu) → Ta⁻ + NtBu (X = NtBu, tert-butylimido)", "note": "One determinant may give only part of the spin–orbit lowering of the free Ta⁻, so thresholds that produce it may be too high.", "ωB97M-V": 5.73, "PBE0-D3(BJ)": 5.54, "r²SCAN-D4": 5.49, "B2GP-PLYP-D3(BJ)": 6.25, "CCSD(T)": 5.94}], "agreement": {"margin": 0.05, "all methods": {"on_each_member's_sign": {"agree": 3, "disagree": 0}, "on_each_pair's_order": {"agree": 3, "disagree": 0}}, "PBE0-D3(BJ) against ωB97M-V": {"on_each_member's_sign": {"agree": 3, "disagree": 0}, "on_each_pair's_order": {"agree": 3, "disagree": 0}, "mean_difference": -0.21, "mean_absolute_difference_as_percent_of_the_mean_size": 3.3, "mean_absolute_difference_in_changes_between_members_as_percent_of_their_mean_size": 4.9}, "r²SCAN-D4 against ωB97M-V": {"on_each_member's_sign": {"agree": 3, "disagree": 0}, "on_each_pair's_order": {"agree": 3, "disagree": 0}, "mean_difference": -0.107, "mean_absolute_difference_as_percent_of_the_mean_size": 2.0, "mean_absolute_difference_in_changes_between_members_as_percent_of_their_mean_size": 11.0}, "B2GP-PLYP-D3(BJ) against ωB97M-V": {"on_each_member's_sign": {"agree": 3, "disagree": 0}, "on_each_pair's_order": {"agree": 3, "disagree": 0}, "mean_difference": 0.4, "mean_absolute_difference_as_percent_of_the_mean_size": 6.3, "mean_absolute_difference_in_changes_between_members_as_percent_of_their_mean_size": 8.2}, "CCSD(T) against ωB97M-V": {"on_each_member's_sign": {"agree": 3, "disagree": 0}, "on_each_pair's_order": {"agree": 3, "disagree": 0}, "mean_difference": 0.123, "mean_absolute_difference_as_percent_of_the_mean_size": 1.9, "mean_absolute_difference_in_changes_between_members_as_percent_of_their_mean_size": 6.5}}}]}